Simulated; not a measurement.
{"formula": "Pd2Pt7CuSb2", "space_group": "Cmmm", "property": "optical response and colour of a metal", "method": {"name": "r²SCAN", "program": "dft", "known_error": "In our tests on 21 metals, its reflectance near 633 nm missed the measured one by 4 percentage points in the median, but by 19 to 28 in copper, TiN and AuAl₂, and in an earlier test by 38 in VN."}, "notes": ["The spectrum is that of independent particles, without local fields or spin–orbit coupling. The free electrons' damping isn't calculated, but taken as 0.1 eV. The transitions between bands are smeared by 0.1 eV, and their lifetimes, which would smooth peaks and dips, are left out.", "A reflectance is a flat surface's at normal incidence, and the colour is that of its mirror reflection in daylight. They and ε are means over polarisations. The film is free-standing and has that mean ε, and the sunlight is AM1.5G. The sphere is far smaller than the wavelength, and a value for a range is a mean over photon energy.", "The lowest plasmon is taken as the first energy at which ε₁ rises through zero with an ε₂ under 2, or under 5 if that zero is sharp."], "structure": {"cell": {"a": 5.536, "b": 5.69, "c": 12.367}, "sites": [["Pd", "4k", 0, 0, 0.315], ["Pt", "2a", 0, 0, 0], ["Pt", "4j", 0, 0.2482, 0.5], ["Pt", "8m", 0.25, 0.25, 0.1519], ["Cu", "2b", 0.5, 0, 0], ["Sb", "4l", 0, 0.5, 0.3118]], "relaxed_in": "r²SCAN", "starting_structure": "a calculated one from the Alexandria database"}, "values": {"unscreened_plasma_energy_of_free_electrons_eV": 3.32, "least_unscreened_plasma_energy_over_polarisations_eV": 3.13, "polarisation_of_plasmon_and_onset": "none, as they are those of the mean ε", "lowest_plasmon_eV": null, "interband_onset_eV": null, "reflectance_percent": {"450 nm": 62, "550 nm": 63, "633 nm": 64, "650 nm": 64}, "permittivity_at_633_nm": {"ε1": -6.5, "ε2": 27}, "interband_ε2": {"0.5 eV": 102, "0.75 eV": 95, "1 eV": 62, "1.25 eV": 45, "1.5 eV": 36, "2 eV": 27, "3 eV": 13, "5 eV": 6.9}, "plasmonic_quality_−ε1/ε2_at_633_nm": 0.24, "colour_CIELAB": {"L*": 84, "a*": 0, "b*": 1, "C*": 1}, "sunlight_absorbed_by_an_opaque_piece_percent": 33, "daylight_through_a_10_nm_film_percent": 17, "width_of_hyperbolic_range_eV": 0.0, "absorption_of_a_small_sphere_in_water_um2_per_um3": {"400 to 700 nm": 13, "700 to 1350 nm": 3.4}, "mean_interband_ε2_from_800_to_2500_nm": 65}, "ground_state": {"method": "r²SCAN", "program": "dft", "energy_above_hull_meV_per_atom": 76, "magnetic_order": "none"}, "notes_on_the_results": {"notes": ["The free electrons' plasma energy is 3.32 eV (3.4 along a, 3.4 along b and 3.1 along c). The mean ε₁ first rises through zero at 0.58 eV, but with an ε₂ of 100 that is too damped to count as a plasmon. The mean ε has no plasmon up to 24 eV.", "The mean ε₂ of the transitions between bands is already over 1 at 0.3 eV, the lowest energy that is looked at, so no onset is given.", "At 633 nm, depending on the polarisation, it reflects 63% along a, 61% along b and 66% along c, a contrast of 5 points.", "The absorption of a small sphere of it in water has no strong, clear peak between 0.5 and 5 eV, but rises to 72 μm² per μm³ by 5 eV. The sphere's plasmon needs ε₁ near −3.5 and a small ε₂.", "From 0.56 eV to 0.75 eV, ε₁ is negative for one polarisation and positive for another. But to count as hyperbolic it has to be larger in size than ε₂ in both, and no such range is 0.05 eV wide. Within that stretch it comes nearest at 0.71 eV, where ε is 6.3 + 101i along a, 2.2 + 84i along b and −7.8 + 111i along c."]}, "run_times": {"this_property": ["r²SCAN single point with independent-particle optics (12 atoms, 324 k-points, 162-point k-mesh for the optics, 211 bands, k·p interpolation between the k-points): 7.3 min on 4 vCPUs (Intel Xeon)."]}}